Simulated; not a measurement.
{"formula": "CaMn2P2", "space_group": "I4/mmm", "property": "surface energy and band edges", "of": {"face": "(1 0 3)", "termination": "Mn, with P at 0.42 Å beneath it as cut"}, "method": {"name": "r²SCAN on a slab, with HSE06 for the band edges that are marked so", "program": "dft", "known_error": "Magnets with a gap are untested, and on ten faces of other crystals ionisation energies were on average 0.8 eV too low in r²SCAN and 0.4 eV off in HSE06, and up to 1.7 and 1.1 too low."}, "notes": ["The slab was started in the crystal's magnetic order, and no other was tried at the face.", "The moments are sizes, for each element's outermost atoms, however deep those lie. Each is within a sphere whose radius is about 0.4 of its atom's shortest bond, so a change in that bond at the face changes the value by that alone.", "The slab's atoms weren't shaken in DFT, so any distortion that orders the orbitals at the face may have been missed. In our tests with a U on six faces whose ions have a choice of orbitals, shaking lowered two surface energies, by 12 and 23%.", "The slab is bare and stoichiometric. A learned potential (PET-OMat) chose its cut and starting positions, from which r²SCAN relaxed it, with its middle held. A reconstruction may have been missed.", "The remaining notes are on the crystal's structure and ground state.", "r²SCAN can choose the wrong magnetic order, or give one to a crystal that really has none."], "caution": "The crystal's structure or ground state is in some doubt; see the notes after the results.", "structure": {"cell": {"a": 3.898, "c": 12.03}, "sites": [["Ca", "2a", 0, 0, 0], ["Mn", "4d", 0, 0.5, 0.25], ["P", "4e", 0, 0, 0.3664]], "relaxed_in": "r²SCAN", "starting_structure": "a calculated one from the Open Quantum Materials Database", "slab": {"atoms": 30, "thickness_A": 16.8, "surface_cell": {"a": 3.9, "b": 8.61, "gamma": 103.1}}}, "values": {"surface_energy_J_per_m2": 0.7, "ionisation_energy_eV": 3.64, "electron_affinity_eV": 3.44, "ionisation_energy_hse06_eV": 4.0, "electron_affinity_hse06_eV": 3.23, "gap_at_face_eV": 0.19, "tensile_surface_stress_averaged_over_directions_N_per_m": 1.5, "outer_atoms_move_out_from_slab_middle_A": {"Mn": 0.07}, "moment_within_spheres_of_topmost_atoms_μB": {"Mn": 3.89}, "their_moment_within_spheres_in_the_crystal_μB": {"Mn": 3.52}}, "ground_state": {"method": "r²SCAN", "program": "dft", "energy_above_hull_meV_per_atom": 68, "magnetic_order": "antiferromagnetic"}, "notes_on_the_results": {"notes": ["The cut breaks 12.2 Ca–P (3.19 Å) and 6.1 Mn–P (2.40 Å) bonds per nm², besides 6.1 Mn–Mn (2.76 Å) contacts, for the two new faces together.", "The remaining notes are on the crystal's structure and ground state.", "The crystal lies 68 meV per atom above another structure of this formula, one from the Materials Project in space group P-3m1.", "Calculated moments can open a gap as narrow as this crystal's in one that is really a metal, as r²SCAN's do in TaSe₂, though a real gap may also be wider."]}, "run_times": {"this_property": ["The learned potential PET-OMat, first guess at the structure, which DFT may not use (5 atoms): 9 s on 4 vCPUs (AMD EPYC).", "The learned potential PET-OMat, screening and relaxations of candidate slabs, 3 runs (at most 96 atoms): from 33 s (1 face) to 2.6 min (13 faces) on 16 vCPUs, summing to 3.8 min.", "r²SCAN relaxation in a fixed cell, 6 runs (spin-polarised, cell with vacuum): from 48 s (30 atoms, 18 k-points, 3 steps) to 2.1 min (30 atoms, 36 k-points, 5 steps) on 16 vCPUs (Intel Xeon), summing to 7.3 min.", "r²SCAN single point, 6 runs (spin-polarised, cell with vacuum): from 37 s (20 atoms, 64 k-points) to 1.9 min (30 atoms, 32 k-points) on 16 vCPUs (Intel Xeon), summing to 7.6 min.", "r²SCAN single point, 6 runs (spin-polarised): from 22 s (10 atoms, 6×6×6 k-mesh) to 50 s (5 atoms, 416 k-points) on 4 vCPUs (Intel Xeon), summing to 3.6 min.", "r²SCAN single point with band energies, 3 runs (spin-polarised, cell with vacuum): from 2.7 min (40 atoms, 36 k-points, bands at 28 k-points) to 3.9 min (30 atoms, 32 k-points, bands at 32 k-points) on 16 vCPUs (Intel Xeon), summing to 9.4 min.", "r²SCAN single point with band energies, 2 runs (5 atoms, bands at 1 k-point, spin-polarised): 5 s (72 k-points) and 7 s (243 k-points) on 4 vCPUs (Intel Xeon).", "HSE06 single point with band energies (5 atoms, 72 k-points, bands at 5 k-points, spin-polarised): 35 s on 16 vCPUs (Intel Xeon).", "HSE06 single point (5 atoms, 72 k-points, spin-polarised): 21 s on 16 vCPUs (AMD EPYC).", "HSE06 single point, 3 runs (spin-polarised, cell with vacuum): from 90 s (20 atoms, 10 k-points) to 3.9 min (30 atoms, 9 k-points) on 16 vCPUs (Intel Xeon), summing to 6.9 min.", "Together these used 9.8 vCPU-hours.", "These runs were for 3 cuts of its faces together."]}}